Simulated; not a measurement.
{"film": "amorphous SnO₂", "defect": "a proton", "series": "Protons in whole cells of amorphous oxides, from film to film", "method": "Plane-wave PAW DFT in our DFT code, at the one k-point (¼, ¼, ¼) and at the film's own fixed lattice. r²SCAN found the structures, with the middle of a smooth cutoff at 330 eV in the searches and then at 540 eV. HSE06, DD-PBE0 and HISS are single points at those structures, at 510 eV. DD-PBE0 has 1/ε∞ = 0.259 of exact exchange, by the film's calculated ε∞, and HISS is a double range-separated hybrid. An even number of electrons was relaxed without spin, and then tested for a lower magnetic state in r²SCAN, but not in the hybrids. \"HSE06, relaxed\" has each structure converged again in HSE06. The search alone was at the k-point (½, ½, ½). A site is named by the metals about its O in the perfect film. The proton was relaxed from three starts on every O, and from more on the lower ones, with no anneal of the film. The hydride was relaxed in holes throughout the cell, and again about the lowest. A minimum or a hop wasn't kept if its atoms that move over 0.5 Å are 20 or more, and form a chain across the cell, and so join their own images. A glass can relax for good when it's disturbed. So at low or limiting minima the defect was undone and the film relaxed, and any gain of over 0.05 eV was added back there, and at each minimum that is nearer to that film than to the first. That test can miss a gain, so a low site may still owe some of its depth to one. It can also find a gain that a form hadn't taken, which puts that form too high. At −1, H was also searched throughout the cell as a hydroxyl beside two electrons that metals trap, mostly by drawing two metals together as the O between them made way, or by making room for a lone pair on any Sn, Sb or Ge. That search was at (¼, ¼, ¼), and passed over any form whose undoing left the glass itself lower. Each such form has its own correction for images. It had no hops, so how fast it arises is unknown. The table's energies are r²SCAN single points at 540 eV on the search's structures. An O's lowest minimum may also be one that the search for hops came upon, and the low sites were searched hardest. The cell's lowest were relaxed again at 540 eV. A formation energy has the Fermi level at the same method's conduction edge, with the atoms at rest, counts O from ½O₂ and H from ½H₂, and has Kumagai and Oba's correction for a charge's images, as the mean over the cell's converged structures at that charge. The level is the Fermi level at which the lowest forms that were found at the two charges tie, wherever they lie in the cell. It's counted from that edge, so one in the gap is negative. Lengths, charges and harmonic wavenumbers are r²SCAN's. A metal counts as bonded to O and to H within 2.6 and 2.35 Å for Sn. A bond to O is broken or made if it passes that by 0.15 Å on both sides.", "film's_making": "The film is modelled by 6 cubic and periodic cells of 156 atoms, with no surface and no hydrogen of their own. They're fully oxidised (Sn at +4), so no cation dopes them, and they have no carriers. A learned potential cooled each from a melt, at 30 K/ps from 1,900 to 700 K, at no pressure. r²SCAN relaxed the cells to zero pressure, though a cube keeps a shear stress, mostly of 1 to 2 GPa, and aged them: it put a vacancy (neutral, and +2) or a proton at each O, or a hydride beside each metal atom, relaxed, undid that and relaxed again, and kept forms that were over 0.04 eV lower with no O–O or metal–metal bond. A wider search can still find lower ones. A sputtered or ALD film isn't made so, and its structure may differ.", "known_errors": "The following tests are of the same methods in amorphous In–Ga–Zn oxides, and not in this film. In six cells of different compositions, r²SCAN's search for the proton went on with more starts at every O and about 70% more hops, which lowered the lowest site in one, by 0.06 eV. An anneal by a learned potential, of 32 ps at up to 900 K, then led to a deeper site in two, by 0.12 and 0.18 eV (9 and 15% of the long-range barrier), or in all six, by up to 0.5, if changes that span the cell count. None of those cells was of lowered density. Some of a site's depth in a hybrid may be a gain of the film's that r²SCAN lacks. The remaining tests were of defects at single sites in such films. Forms in five compositions were relaxed again in cells eight times as large, in r²SCAN at the lower cutoff and with no new search. Some bare vacancies then gave their electrons to the band, and fell by 0.4 to 1.5 eV (30% of r²SCAN's gap or more), so the small cell can hold forms that a film wouldn't. They were all three neutral ones whose filled level lay within 0.3 eV of the conduction edge, three of 13 from there to 0.7, and seven of nine at +1 within 0.6, but none of 13 deeper forms. With electrons kept at the defect, 39 levels moved by 0.05 eV (root mean square; 4% of that gap), and 81 formation energies by 0.06, but 20 others, in which more than five atoms move over 0.5 Å, by 0.18 (15%). At the same structures, 16 r²SCAN levels differed in VASP by 0.04 eV, and 40 formation energies by 0.07 (root mean squares; 3 and 5% of the gap). From each method's conduction edge, 29 levels lay on average 0.57 eV higher in r²SCAN than in the RPA with G₀W₀'s edge, and 0.40 higher in HSE06 (19 and 14% of G₀W₀'s gap). DD-PBE0's and HISS's differed from the RPA's by 2 and 5% of it (root mean squares), though their gaps are 17% wider. Those tests were made before the hydroxyl was searched at −1. With about twice the starts its energy stayed within 0.05 eV at 17 of 24 sites, fell at six, by up to 0.3 eV (about 25% of r²SCAN's gap), and rose at one, by 0.4. A site then also starts from the whole cell's other minima, which lowered about one in eight, by a median of 0.3 eV and up to 1.2. Others may be missed by as much. In cells eight times as large, 20 forms with two electrons trapped beside one H were relaxed again too. Five of the nine whose filled level lay over r²SCAN's conduction edge or within 0.3 eV of it gave them to the band, but none of 11 deeper ones. With their electrons kept, their levels moved by 0.05 eV (root mean square; 3% of r²SCAN's gap). With the hydroxyl, 13 r²SCAN levels differed in VASP by 0.02 eV (2% of the gap), and 11 lay on average 0.57 eV over the RPA's, HSE06's 0.36 over, DD-PBE0's 0.04 under and HISS's 0.06 over (19, 12, 1 and 2% of G₀W₀'s gap). The correction for images puts its whole charge at the H, which by a model of two point charges lowers its level by about 0.02 eV.", "lab_check": "Nothing that this method gives for defects in this film has been checked against measurements. Against six measured amorphous oxides with Sn or Mg, HSE06's gaps were on average 31% too narrow, and HISS's and DD-PBE0's 12 and 15% off (root mean squares). What follows is of the same method in oxides of In, Ga and Zn alone. We found no measured thermodynamic level or formation energy of this defect in an amorphous film, so those and their trends with composition are unchecked. r²SCAN and HSE06 make H a shallow donor in crystalline ZnO, In₂O₃ and β-Ga₂O₃, as H or muonium is observed to be, while DD-PBE0 and HISS put its (+1/−1) level 0.3 eV under β-Ga₂O₃'s conduction edge. In dense amorphous InGaZnO₄ each method makes the lowest H⁺ stabler than the lowest H⁻ up to the conduction edge, in all eight cells, and in HSE06 no neutral atom was stable at any of 58 sites, as measured carriers and muons imply. A hydroxyl beside two trapped electrons, which was searched after that check, is stabler than the cell's lowest H⁺ at the edge in one of them in DD-PBE0 and HISS, and in none in r²SCAN or HSE06. With no bar set, H⁻'s filled level there (at the 50 or so sites where it stood out from the valence band) was on average 27% shallower in HSE06 than a measured state that grows with H but may be OH's, and 3 to 6% deeper in HISS and DD-PBE0. Five of hydrogen's harmonic wavenumbers in crystalline ZnO and In₂O₃ were 5.3% from measured ones in r²SCAN (root mean square, with the stretches' anharmonicity taken out), which just misses our bar of 5%. HSE06's gap of amorphous InGaZnO₄ is 21% under measured ones, and DD-PBE0's and HISS's are 8 to 9% over.", "cell": {"name": "cell 2", "atoms": "Sn52 O104", "side_Å": 12.63, "film's_density_g/cm³": 6.41, "defects_per_cm³": "5e+20"}, "table_in_r²SCAN": {"columns": "the O and its metals; and at its lowest minimum, H's distances to that O and to the next in Å, the furthest move of an atom of the film in Å, and the energy. Energies are in eV, over the table's lowest.", "rows": ["52 Sn3 1.000 1.57 0.2 0.95", "53 Sn3 0.988 2.06 0.2 1.47", "54 Sn3 0.972 2.25 0.3 1.36", "55 Sn3 0.973 2.25 0.3 1.02", "56 Sn3 1.005 1.71 0.5 2.01", "57 Sn3 0.979 2.04 0.2 1.56", "58 Sn2 0.978 1.95 0.5 0.63", "59 Sn2 1.007 1.72 0.4 0.33", "60 Sn3 0.991 2.02 0.2 1.23", "61 Sn3 0.980 2.07 0.3 1.66", "62 Sn3 1.017 1.57 0.4 1.37", "63 Sn3 0.981 1.81 0.4 1.33", "64 Sn3 1.030 1.55 1.2 0.82", "65 Sn3 0.976 1.93 0.3 1.26", "67 Sn3 0.972 1.79 0.4 2.29", "68 Sn3 0.971 2.16 1.8 1.19", "69 Sn3 1.049 1.39 1.8 0.93", "70 Sn3 0.972 2.47 0.7 1.25", "71 Sn3 0.976 2.20 0.4 1.11", "72 Sn3 0.974 1.95 0.5 0.59", "73 Sn2 0.979 2.12 0.5 0.08", "74 Sn3 0.978 2.12 1.9 0.30", "75 Sn3 0.997 1.67 0.2 1.47", "76 Sn3 0.980 2.13 0.4 1.59", "77 Sn3 0.998 2.00 0.3 1.19", "78 Sn3 0.978 2.27 0.3 1.53", "79 Sn3 0.995 1.74 1.8 1.17", "80 Sn3 0.970 2.25 0.3 1.42", "81 Sn2 0.989 1.85 1.1 0.44", "82 Sn3 1.038 1.54 0.5 1.28", "83 Sn3 1.032 1.58 1.1 0.65", "84 Sn3 0.994 1.95 0.4 1.26", "85 Sn3 0.978 2.17 0.3 1.79", "87 Sn3 0.997 1.74 0.4 1.30", "88 Sn3 1.020 1.66 0.5 0.86", "89 Sn2 1.044 1.40 0.5 0.00", "90 Sn2 0.997 1.78 0.5 0.44", "91 Sn3 1.000 1.76 0.3 1.61", "92 Sn3 0.980 2.42 0.4 1.48", "93 Sn3 1.045 1.47 0.2 1.76", "94 Sn3 0.978 2.11 0.2 1.62", "95 Sn3 1.005 1.58 0.5 0.85", "96 Sn3 0.984 1.96 0.9 1.15", "97 Sn3 0.976 2.35 1.8 0.75", "98 Sn3 1.001 1.62 0.6 0.90", "99 Sn2 1.046 1.48 0.6 0.54", "100 Sn3 0.983 2.13 0.6 0.29", "102 Sn3 1.014 1.46 0.7 0.72", "103 Sn3 0.981 1.88 1.0 1.67", "105 Sn2 0.997 1.77 0.4 0.22", "106 Sn3 1.014 1.54 0.2 1.64", "107 Sn3 0.977 2.17 0.2 0.69", "108 Sn3 0.988 2.03 0.4 0.98", "109 Sn3 0.999 1.68 0.3 1.56", "110 Sn3 0.990 2.16 0.6 2.26", "111 Sn3 0.979 2.46 0.4 0.72", "112 Sn3 0.973 2.00 0.3 1.30", "113 Sn3 0.991 1.89 0.4 1.27", "115 Sn3 1.047 1.48 0.7 0.97", "116 Sn3 0.973 2.07 1.7 0.99", "117 Sn3 0.999 1.91 0.5 1.17", "118 Sn3 1.016 1.46 0.6 0.86", "119 Sn3 0.973 2.60 0.4 1.63", "120 Sn3 1.043 1.51 0.5 1.48", "121 Sn2 1.010 1.59 0.4 0.61", "122 Sn3 1.030 1.49 0.3 1.16", "123 Sn3 0.979 2.14 0.2 1.25", "124 Sn3 0.970 2.01 0.2 0.95", "125 Sn3 1.018 1.68 0.6 1.12", "126 Sn3 0.972 2.32 0.2 1.31", "127 Sn2 0.999 1.82 0.6 0.28", "128 Sn3 0.986 1.92 0.6 1.23", "129 Sn3 0.998 1.70 1.1 0.31", "130 Sn3 0.987 2.05 0.4 1.35", "131 Sn3 1.007 1.59 0.3 1.04", "132 Sn3 0.979 2.08 0.3 1.90", "133 Sn3 0.975 2.24 0.3 1.37", "134 Sn3 0.984 1.71 0.4 0.71", "135 Sn3 0.993 1.90 0.5 1.19", "136 Sn3 1.007 1.54 0.3 1.02", "138 Sn3 0.986 1.77 1.7 0.99", "139 Sn3 1.016 1.61 1.2 0.78", "140 Sn3 0.972 2.32 0.5 1.76", "141 Sn3 0.997 1.61 0.9 0.70", "142 Sn3 0.985 1.90 0.3 1.20", "143 Sn2 0.989 1.75 0.2 0.56", "144 Sn3 0.975 2.16 1.1 1.05", "145 Sn3 0.996 1.73 0.3 1.50", "146 Sn3 0.977 2.08 0.4 1.45", "147 Sn3 0.988 2.05 0.4 1.16", "148 Sn3 1.001 1.70 0.3 1.28", "149 Sn3 0.981 2.13 0.3 1.26", "150 Sn3 0.990 1.81 0.6 1.64", "151 Sn3 0.973 2.37 0.8 1.47", "152 Sn3 0.980 2.02 1.0 1.00", "153 Sn3 0.992 1.78 0.6 1.25", "154 Sn3 0.977 2.11 0.5 1.05", "155 Sn3 1.050 1.44 0.6 1.15"], "mean_eV": 1.12, "standard_deviation_eV": 0.46, "mean_by_metals_eV": {"Sn2": "0.37 at 11 sites", "Sn3": "1.22 at 87 sites"}}, "O_on_which_no_minimum_was_kept": {"Sn3": 6}, "cell's_gap_eV": {"r²SCAN": 0.89, "HSE06": 1.85, "DD-PBE0": 2.64, "HISS": 2.8, "HSE06, relaxed": 1.91}, "lowest_at_charge_+1": [{"site": "O 89 (Sn2)", "its_metals_in_the_perfect_film_(and_how_many_O_each_has)": "Sn at 1.95 Å (6 O), Sn at 1.95 Å (5 O)", "hydrogen_is": "a hydroxyl", "hydrogen": [{"nearest_O_Å": 1.045, "next_O_Å": 1.4, "between_those_O_Å": 2.42, "nearest_O's_metals": "Sn at 2.03 Å (5 O), Sn at 2.03 Å (6 O)", "Bader_charge_e": 0.65}], "H's_wavenumbers_cm⁻¹": [2213, 1346, 1110], "film's_change": {"furthest_move": "O by 0.47 Å", "bonds_broken": "1 Sn–O"}, "atoms_within_3.5_Å_xyz": "H 0.00 0.00 0.00; O -0.18 -0.03 1.03; O 0.58 0.07 -1.27; O 0.76 -2.42 0.10; Sn 2.02 -1.24 -0.92; Sn 0.48 1.70 1.85; Sn -0.45 -1.92 1.74; O 0.83 2.65 0.11; O 2.63 0.65 0.62; Sn -0.19 1.00 -2.86; O -1.60 2.15 -1.73; O -1.77 -2.65 0.35; O -1.74 -0.32 -2.69; O -3.32 -0.19 0.14; O -1.23 1.52 2.75; Sn 2.52 2.08 -0.96", "formation_energy_eV": {"r²SCAN": -2.02, "HSE06": -1.97, "DD-PBE0": -1.64, "HISS": -1.74, "HSE06, relaxed": -1.92}}, {"site": "O 73 (Sn2)", "its_metals_in_the_perfect_film_(and_how_many_O_each_has)": "Sn at 1.93 Å (5 O), Sn at 1.96 Å (5 O)", "hydrogen_is": "a hydroxyl", "hydrogen": [{"nearest_O_Å": 0.979, "next_O_Å": 2.13, "between_those_O_Å": 3.09, "nearest_O's_metals": "Sn at 2.02 Å (5 O), Sn at 2.14 Å (6 O)", "Bader_charge_e": 0.63}], "H's_wavenumbers_cm⁻¹": [3497, 1115, 649], "film's_change": {"furthest_move": "O by 0.44 Å"}, "atoms_within_3.5_Å_xyz": "H 0.00 0.00 0.00; O 0.28 0.94 0.07; O -0.45 -2.06 0.31; O 1.42 -0.65 -1.58; Sn -0.45 1.78 1.75; Sn 2.17 1.02 -0.95; O 0.08 0.07 2.70; Sn 1.04 -2.46 -0.94; O -2.39 1.58 1.26; O -1.82 -0.75 -2.49; O 3.15 0.59 0.74; O -0.68 3.39 0.49", "formation_energy_eV": {"r²SCAN": -1.94, "HSE06": -1.82, "DD-PBE0": -1.49, "HISS": -1.52, "HSE06, relaxed": -1.78}}], "lowest_H⁻_at_charge_−1,_from_159_starts": [{"hydrogen_is": "H on metal", "hydrogen": [{"nearest_O_Å": 2.201, "its_metals": "Sn at 1.69 Å (4 O)", "Bader_charge_e": -0.25}], "H's_wavenumbers_cm⁻¹": [1968, 734, 622], "film's_change": {"furthest_move": "O by 0.45 Å"}, "atoms_within_3.5_Å_xyz": "H 0.00 0.00 0.00; Sn 0.10 -0.07 -1.69; O -0.80 0.92 1.83; O 2.14 0.99 1.06; O -1.21 1.58 -1.70; O -0.11 -2.21 -1.42; O 2.17 0.22 -1.65; O -1.51 -1.99 1.23; O 0.94 -0.81 2.80; Sn -0.99 -0.82 2.87; O -2.64 -0.90 -1.62; O 1.06 2.62 -1.57; Sn 1.02 1.78 2.56; O 0.34 3.09 1.09; Sn -0.29 -3.36 0.11; Sn -0.70 3.28 -0.60; O -3.38 0.44 0.45; Sn 2.79 1.94 -0.60", "formation_energy_eV": {"r²SCAN": 0.81, "HSE06": 0.67, "DD-PBE0": 0.31, "HISS": 0.2, "HSE06, relaxed": 0.63}}, {"hydrogen_is": "H on metal", "hydrogen": [{"nearest_O_Å": 1.972, "its_metals": "Sn at 1.67 Å (4 O)", "Bader_charge_e": -0.3}], "H's_wavenumbers_cm⁻¹": [2132, 821, 344], "film's_change": {"furthest_move": "Sn by 0.82 Å", "move_over_0.5_Å": "1 Sn", "bonds_broken": "1 Sn–O", "bonds_made": "1 Sn–O"}, "atoms_within_3.5_Å_xyz": "H 0.00 0.00 0.00; Sn -0.20 -0.94 1.37; O 0.43 1.66 -0.98; O -0.77 -2.47 0.16; O 0.49 1.15 2.29; O -1.61 -0.49 -2.03; Sn 1.37 2.14 0.72; Sn 0.22 0.39 -2.66; O 0.63 -1.65 -2.38; O -1.67 -0.14 2.52; O 2.37 -1.91 -0.23; O 1.55 -1.29 2.31; O -2.48 1.78 -0.47; O 2.27 0.29 -2.50; O -3.28 -0.89 0.30; Sn -1.10 -2.56 -1.99", "formation_energy_eV": {"r²SCAN": 1.07, "HSE06": 0.92, "DD-PBE0": 0.56, "HISS": 0.46, "HSE06, relaxed": 0.87}}], "level_(+1/−1)_with_H⁻_alone_at_−1,_from_the_conduction_edge_eV": {"r²SCAN": 1.42, "HSE06": 1.32, "DD-PBE0": 0.98, "HISS": 0.97, "HSE06, relaxed": 1.28}, "methods_agree_on_its_sign": true, "lowest_hydroxyls_beside_two_trapped_electrons_at_charge_−1,_from_288_starts": [{"hydrogen_is": "a hydroxyl", "hydrogen": [{"nearest_O_Å": 0.974, "next_O_Å": 1.9, "between_those_O_Å": 2.47, "nearest_O's_metals": "Sn at 2.09 Å (6 O), Sn at 2.13 Å (6 O)", "Bader_charge_e": 0.61}], "trapped_electrons": {"of_the_highest_filled_level": "Sn with 4 O has 19% (and gains 0.75 e), Sn with 6 O has 10% (and gains 0.45 e)", "closest_of_those_metals": "Sn–Sn at 2.89 Å, against 3.66 in the perfect film"}, "H's_wavenumbers_cm⁻¹": [3601, 1021, 627], "film's_change": {"furthest_move": "O by 1.92 Å", "move_over_0.5_Å": "6 O and 2 Sn", "bonds_broken": "4 Sn–O", "bonds_made": "3 Sn–O"}, "atoms_within_3.5_Å_xyz": "H 0.00 0.00 0.00; O 0.23 0.92 0.22; O 1.30 -0.91 -1.05; Sn 2.17 0.81 -0.67; Sn -0.53 1.52 2.06; O 0.33 -0.22 2.72; O -2.03 -1.17 1.62; O -1.52 -0.87 -2.34; Sn 1.26 -2.82 -0.69; O -2.43 1.52 1.46; O 0.00 -3.25 0.85; O 3.22 0.35 0.97; O -0.61 3.26 0.80", "formation_energy_eV": {"r²SCAN": -0.59, "HSE06": -0.74, "DD-PBE0": -1.08, "HISS": -1.0, "HSE06, relaxed": -0.79}, "notes": ["The film doesn't go back once this form is undone, but in r²SCAN stays 0.53 eV over where it began, which could hide a gain of its own."]}, {"hydrogen_is": "a hydroxyl", "hydrogen": [{"nearest_O_Å": 0.979, "next_O_Å": 1.98, "between_those_O_Å": 2.92, "nearest_O's_metals": "Sn at 2.08 Å (6 O), Sn at 2.15 Å (6 O)", "Bader_charge_e": 0.61}], "trapped_electrons": {"of_the_highest_filled_level": "Sn with 4 O has 16% (and gains 0.43 e)"}, "H's_wavenumbers_cm⁻¹": [3482, 1175, 626], "film's_change": {"furthest_move": "O by 0.44 Å", "bonds_made": "1 Sn–O"}, "atoms_within_3.5_Å_xyz": "H 0.00 0.00 0.00; O 0.97 -0.09 -0.08; O -1.88 -0.51 0.39; O -0.77 0.18 -2.13; Sn 1.26 -0.20 -2.14; O 0.21 0.55 2.49; Sn 1.63 -0.77 1.85; O 0.31 -2.41 1.70; Sn -1.86 0.31 2.32; Sn -1.57 -2.54 0.81; Sn -2.53 -0.71 -1.78; O 0.89 2.08 -2.32; O -1.63 -2.52 -1.30; O -1.12 3.23 -0.61; O 2.43 -1.89 -1.62; Sn -1.20 2.20 -2.43", "formation_energy_eV": {"r²SCAN": -0.38, "HSE06": -0.38, "DD-PBE0": -0.62, "HISS": -0.21, "HSE06, relaxed": -0.56}, "notes": ["Here, in r²SCAN, HSE06, DD-PBE0 and HISS, the highest filled level lies over the conduction edge or within 0.3 eV of it, so in a larger cell the band may take its electrons.", "Here, the program warns of gap_may_close in HSE06."]}], "that_level_with_the_lower_of_H⁻_and_a_hydroxyl_beside_two_trapped_electrons_eV": {"r²SCAN": 0.71, "HSE06": 0.62, "DD-PBE0": 0.28, "HISS": 0.37, "HSE06, relaxed": 0.57}, "methods_agree_on_that_one's_sign": true, "notes": ["The defect was undone at 35 minima of charge +1, and the film gained under 0.05 eV at each."], "run_times": ["rough r²SCAN relaxations of a search, in our DFT code, 157 runs (156 to 157 atoms): 72 to 3,985 s each on 4 vCPUs (AMD EPYC, Intel Xeon).", "r²SCAN single points at the search's sites, with the search for lower states, in our DFT code, 5 runs (157 atoms): 15 to 100 s each on one H100.", "r²SCAN relaxation and single point, in our DFT code, 10 runs (156 to 157 atoms): 197 to 376 s each on 8 vCPUs (AMD EPYC, Intel Xeon).", "single points in HSE06, DD-PBE0, HISS, with the search for lower states, in our DFT code, 16 runs (156 to 157 atoms): 35 to 56 s each on one H100.", "HSE06 relaxation and single point, in our DFT code, 8 runs (156 to 157 atoms): 20 to 27 s each on one H100.", "single points in r²SCAN, HSE06, DD-PBE0, HISS, with the search for lower states, in our DFT code (156 atoms): 4,102 s on 32 vCPUs (Intel Xeon).", "single points in HSE06, with the search for lower states, in our DFT code (156 atoms): 39 s on one H100.", "single points in HSE06, DD-PBE0, HISS, with the search for lower states, in our DFT code, 5 runs (157 atoms): 658 to 985 s each on 16 vCPUs (AMD EPYC).", "HSE06 relaxation and single point, in our DFT code (157 atoms): 595 s on 16 vCPUs (AMD EPYC).", "the whole cell's rough r²SCAN force constants, by finite differences, in our DFT code, 16 runs (157 atoms): 107 to 154 s each on one H100.", "r²SCAN saddle search and single point, in our DFT code, 12 runs (157 atoms): 176 to 1,346 s each on 8 vCPUs (AMD EPYC, Intel Xeon).", "HSE06 saddle search and single point, in our DFT code, 4 runs (157 atoms): 991 to 2,249 s each on 16 vCPUs (AMD EPYC, Intel Xeon).", "HSE06 saddle search and single point, in our DFT code, 7 runs (157 atoms): 26 to 40 s each on one H100.", "the molecule H₂ in each method, in our DFT code (2 atoms): 61 s on one H200.", "r²SCAN force constants by finite differences, in our DFT code, 8 runs (157 atoms): 134 to 1,025 s each on 8 vCPUs (AMD EPYC, Intel Xeon)."]}